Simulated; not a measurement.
{"formula": "Sr2ScAlO5", "space_group": "Cmc2_1", "property": "refractive index and optical absorption", "method": {"name": "r²SCAN by independent particles, moved to HSE06's gap, without excitons, local fields, phonons or spin–orbit coupling", "program": "dft", "known_error": "In our tests on 54 crystals with direct gaps over 1.2 eV, it missed the refractive index measured below the gap by 3% on average, while Abbe numbers were about a quarter too high, and absorption near the edge was often only half the measured."}, "notes": ["Coordinates of k are in the reciprocal axes of the conventional cell.", "The remaining notes are on the crystal's structure and ground state.", "The gap in r²SCAN is typically 20 to 30% too narrow, by our tests."], "values": {"refractive_index_at_long_wavelengths": 1.82, "electronic_permittivity": 3.31, "refractive_index_at_589_nm": 1.85, "refractive_index_at_589_nm_by_polarisation": {"along a": 1.86, "along b": 1.85, "along c": 1.82}, "birefringence_at_long_wavelengths": 0.04, "birefringence_at_589_nm": 0.042, "abbe_number": 48, "onset_of_direct_absorption_at_1_per_μm_eV": 6.06, "onset_above_band_gap_eV": 0.44, "onset_of_direct_absorption_at_10_per_μm_eV": 6.47, "direct_absorption_at_589_nm_per_μm": 0, "efficiency_of_an_ideal_solar_cell_0.5_μm_thick_by_direct_absorption_percent": 0.0}, "structure": {"cell": {"a": 3.256, "b": 14.034, "c": 10.625}, "sites": [["Sr", "4a", 0, 0.1043, 0], ["Sr", "4a", 0, 0.138, 0.3547], ["Sc", "4a", 0, 0.2118, 0.6444], ["Al", "4a", 0, 0.4481, 0.2375], ["O", "4a", 0, 0.0438, 0.6618], ["O", "4a", 0, 0.288, 0.0178], ["O", "4a", 0, 0.3224, 0.2747], ["O", "4a", 0, 0.3506, 0.67], ["O", "4a", 0, 0.497, 0.8839]], "relaxed_in": "r²SCAN", "starting_structure": "a calculated one from the Alexandria database"}, "ground_state": {"method": "r²SCAN", "program": "dft", "energy_above_hull_meV_per_atom": 78, "magnetic_order": "none"}, "notes_on_the_results": {"notes": ["Every transition is moved up by 1.14 eV, which makes the least direct gap 5.71 eV, as in HSE06. The band gap in HSE06 is 5.62 eV, and without phonons nothing is absorbed between the two.", "The transition across r²SCAN's least direct gap, at a point near k = (0, 0.67, 0), is forbidden or nearly so: its Kane energy 2|p|²/m is under 0.01 eV. The first transition at that point whose mean Kane energy is 1 eV or more lies 1.65 eV higher.", "Direct absorption that is under 1 per μm, but can still matter in a thick piece, begins at the least direct gap of 5.71 eV.", "Some polarisation reaches 1 per μm at 5.91 eV, and at 6.24 eV all of them do, a spread of 0.33 eV. By axis, it is first reached at 5.91 eV along a, 6.24 eV along b and 6.12 eV along c.", "Up to 13 eV, the mean ε₂, smoothed by 0.1 eV, has peaks of 3.4 at 7.7 eV, 3.9 at 8.8 eV and 5.0 at 10.8 eV.", "The onsets share the error of HSE06's gap. In our tests on crystals other than halides to which it gave 4 to 6 eV, HSE06 missed 14 measured band gaps by 0.4 eV on average, nearly always too narrow, and 28 edges of absorption by as much, either way.", "The remaining notes are on the crystal's structure and ground state.", "The crystal lies 78 meV per atom above another structure of this formula, one built by analogy with a form of Sr₂ScGaO₅, in space group Ima2."]}, "run_times": {"this_property": ["HSE06 single point with band energies (18 atoms, 24 k-points, bands at 4 k-points): 17 s on 16 vCPUs (AMD EPYC).", "r²SCAN single point with independent-particle optics (18 atoms, 80 k-points, 147 bands, k·p interpolation between the k-points): 82 s on 4 vCPUs (AMD EPYC).", "r²SCAN single point with independent-particle optics (18 atoms, 80 k-points, 1 k-point for the optics, 64 empty bands): 34 s on 4 vCPUs (AMD EPYC).", "Together these used 12 vCPU-minutes."]}}